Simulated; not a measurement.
{"formula": "Na3SrEu2Sb2As", "space_group": "Amm2", "property": "magnetic ground state among collinear orders", "method": {"name": "r²SCAN+rVV10", "program": "dft", "known_error": "On compounds whose moments are Eu's in our tests, it told rightly whether a magnet has a net moment or is an antiferromagnet in 40 of 65, gave a net moment to 25 of the 51 antiferromagnets, and gave moments to all 6 that have no magnetic order. Its competing phases and elements may have used any of our builds. Put on one zero, their energies agreed within 0.13 meV per atom in nine of ten, but about one magnetic run in fifty ended in another state."}, "notes": ["The moments are spins alone, and a site's is that within a sphere whose radius is about 0.4 of its atom's shortest bond.", "The values with spin–orbit coupling rest on a further run, with no atom moved and the spins started along c. All the others leave it out.", "r²SCAN can make the volume of a compound of divalent Eu 5% too small."], "caution": "Some of these results are doubtful; see the notes after them.", "structure": {"cell": {"a": 4.711, "b": 13.92, "c": 7.981}, "sites": [["Na", "2a", 0, 0, 0], ["Na", "4d", 0, 0.1171, 0.352], ["Sr", "2b", 0.5, 0, 0.6402], ["Eu", "4e", 0.5, 0.2005, 0.0361], ["Sb", "4d", 0, 0.1688, 0.7369], ["As", "2b", 0.5, 0, 0.2295]], "relaxed_in": "r²SCAN+rVV10", "starting_structure": "a calculated one from the Open Quantum Materials Database"}, "values": {"magnetic_order": "ferromagnetic", "kind_of_order_is_decided_in_this_method": false, "net_moment_μB_per_formula_unit": 14.0, "magnetisation_T": 0.62, "site_moments_μB": {"Eu": 6.91, "Sb": -0.06, "As": -0.04}, "with_spin_orbit": {"sizes_of_spin_moments_μB": {"Eu": 6.87}, "net_spin_moment_μB_per_formula_unit": 13.95}, "without_it_on_the_same_k_points": {"sizes_of_spin_moments_μB": {"Eu": 6.91}, "net_spin_moment_μB_per_formula_unit": 14.0}, "list_of_orders": [{"order": "parallel spins", "energy_meV_per_magnetic_atom": 0}, {"order": "spins opposed in none of the Eu–Eu pairs at 4.22 Å, none at 4.71 Å and all at 5.58 Å", "energy_meV_per_magnetic_atom": 0.2}, {"order": "spins opposed in none of the Eu–Eu pairs at 4.22 Å, all at 4.71 Å and none at 5.58 Å", "energy_meV_per_magnetic_atom": 1.8}, {"order": "spins opposed in none of the Eu–Eu pairs at 4.22 Å, all at 4.71 Å and all at 5.58 Å", "energy_meV_per_magnetic_atom": 2.0}, {"order": "spins opposed in all of the Eu–Eu pairs at 4.22 Å, none at 4.71 Å and all at 5.58 Å", "energy_meV_per_magnetic_atom": 3.1}]}, "ground_state": {"method": "r²SCAN+rVV10", "program": "dft", "energy_above_hull_meV_per_atom": 26}, "notes_on_the_results": {"notes": ["By their coarse meshes of k-points, the list's energies can be several meV off.", "The magnetic order is undecided, since the lowest states are too close to rank with confidence. One of them has opposed spins and no net moment, and the values are for another.", "This is the lowest state found from 12 collinear starts. The list's distances and energies, per Eu, are from rougher runs with fewer k-points, on the structure relaxed from parallel spins. With the full k-points, and relaxed only where that promised a gain, the best other state lies 0.2 meV per Eu higher. The list leaves out further states, from +2.2 up.", "It is a half-metal, with its gap in the minority spin. r²SCAN puts europium's filled 4f states too high, which often closes a gap, and then makes its magnetic order and spin polarisation unreliable. In that functional the crystal's electrons nearly fill whole bands, so the real one may well be a semiconductor.", "Spin–orbit coupling takes the ground state's density of states at the Fermi level from 0.01 to 0.09 per eV per atom.", "r²SCAN+rVV10 can choose the wrong magnetic order in a metal."]}}